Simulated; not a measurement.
{"material": "amorphous Si₅₃Al₄₇ oxynitride with 7% N", "nominal_atomic_percent": {"Al": 17.37, "N": 4.41, "O": 58.62, "Si": 19.59}, "how_its_cells_were_made": "The learned potential PET-MAD-S 1.6 cooled 6 melts of about 101 atoms (starting temperature 3800 to 4300 K) at 84 to 95 K/ps, with its pressure corrected to DFT's, to 45% of their starting temperature, and then to 300 K in a few ps. VASP, in r²SCAN+rVV10 without spin, then relaxed each glass's atoms and volume at 0 K. Springs kept the hot anions from pairing. So fast a quench leaves more disorder than a real glass has, and the composition may really crystallise or unmix.", "cell": "Number 2 of 6. One cell's values scatter about the glass's.", "atoms_in_the_cell": {"Al": 17, "N": 5, "O": 58, "Si": 20}, "structure": {"method": "A learned potential's quench, last relaxed in r²SCAN+rVV10 by our DFT code.", "cubic_cell_side_angstrom": 10.72, "positions_angstrom": {"Al": [[4.82, 8.99, 9.87], [2.1, 9.67, 0.04], [6.93, 4.74, 9.15], [5.15, 2.99, 2.21], [9.76, 1.09, 7.36], [8.85, 6.57, 2.6], [0.82, 1.78, 0.51], [0.82, 1.89, 3.2], [3.59, 8.31, 2.66], [6.35, 6.74, 4.11], [2.17, 6.86, 9.48], [5.08, 3.65, 7.43], [8.29, 8.33, 5.38], [0.16, 4.6, 2.24], [6.85, 0.68, 5.6], [7.46, 9.73, 8.1], [2.94, 5.38, 2.0]], "N": [[3.97, 4.53, 6.28], [1.95, 6.1, 7.83], [0.28, 9.55, 10.49], [3.31, 9.65, 1.48], [5.05, 0.36, 4.63]], "O": [[7.46, 6.27, 8.61], [4.18, 6.78, 1.87], [9.69, 9.15, 4.74], [8.83, 2.35, 1.51], [2.15, 8.1, 3.57], [9.92, 6.33, 7.74], [3.29, 10.7, 7.65], [2.67, 1.21, 3.07], [8.6, 0.38, 3.29], [8.92, 10.67, 8.63], [2.68, 1.47, 5.6], [8.38, 8.41, 7.22], [3.13, 7.01, 5.61], [1.34, 5.68, 1.65], [5.11, 4.15, 9.18], [0.7, 0.61, 7.24], [6.85, 4.04, 7.45], [2.35, 0.89, 0.32], [9.6, 7.67, 1.47], [6.69, 3.64, 2.0], [4.69, 2.05, 7.68], [4.47, 2.88, 3.99], [5.81, 5.75, 0.06], [5.75, 8.35, 0.45], [4.75, 8.93, 6.31], [9.07, 2.67, 7.34], [0.44, 4.81, 6.0], [6.08, 8.57, 8.46], [0.62, 6.99, 10.18], [8.68, 10.68, 0.53], [2.06, 9.57, 5.7], [6.34, 0.19, 7.33], [3.17, 5.7, 10.3], [8.75, 0.49, 5.93], [1.04, 3.05, 1.64], [4.1, 4.09, 1.2], [6.98, 9.6, 5.1], [5.1, 8.3, 3.75], [0.23, 0.84, 4.47], [6.94, 2.4, 5.56], [7.8, 3.83, 10.29], [6.87, 6.68, 2.26], [4.53, 6.67, 7.8], [5.0, 10.69, 9.55], [0.02, 3.41, 3.8], [8.65, 4.36, 5.36], [8.11, 7.1, 4.18], [0.06, 0.81, 1.88], [0.61, 7.4, 5.83], [8.99, 8.06, 9.66], [6.46, 7.13, 5.96], [4.76, 1.42, 1.61], [10.18, 5.74, 3.63], [5.51, 5.24, 4.11], [10.52, 1.44, 9.88], [9.09, 4.88, 1.66], [2.95, 4.86, 3.66], [3.06, 8.48, 9.73]], "Si": [[4.78, 0.54, 8.05], [9.61, 10.72, 4.57], [10.15, 4.59, 4.77], [5.52, 7.74, 7.11], [0.56, 6.16, 6.89], [5.34, 9.45, 4.89], [3.76, 1.4, 4.41], [9.12, 0.82, 1.83], [8.72, 7.18, 8.33], [4.47, 4.85, 10.48], [2.1, 0.23, 6.55], [8.04, 3.71, 1.15], [5.73, 6.95, 1.17], [10.26, 8.0, 0.05], [3.33, 6.0, 6.86], [3.4, 0.58, 1.61], [4.19, 4.5, 4.6], [1.93, 8.05, 5.15], [9.82, 10.7, 10.06], [7.94, 3.33, 6.41]]}}, "density": {"method": "The volume that VASP's r²SCAN+rVV10 gave after the learned potential's quench.", "known_error": "It was 4% from the measured density (root mean square) in 45 oxide glasses and dense films.", "g_per_cm3": 2.72}, "thermal_conductivity": {"method": "Calculated by the harmonic theory of Allen and Feldman, in r²SCAN+rVV10 without spin, by our plane-wave PAW DFT code. That relaxed the cell's atoms again at its volume, to 0.003 eV/Å, and found its force constants by perturbation theory, at 500 eV and Γ. They were interpolated to 4×4×4 wavevectors, with the long-ranged forces of the Born charges. A mode's diffusivity sums its couplings to the others by the heat flux, and we gave that sum's delta function a Gaussian's standard deviation of 1.5 meV, which is four spacings of the lower half of the modes. The modes have Bose–Einstein statistics, and the structure is frozen at every temperature. Anharmonicity, the long free paths of sound waves, any electrons' heat and a film's interfaces are left out.", "known_error": "It usually reads low, and it failed its check on films. For about 55 bulk oxide glasses at room temperature, it gave a median 0.8 of the measured value, and 0.65 to 1.1 for eight in ten. About a quarter of those were measured as diffusivities, which we multiplied by our own heat capacities. For 19 oxide and nitride films the median was 0.8 too, but that range was 0.5 to 1.6, and it predicted the changes between one laboratory's films no better than assuming none. In–Zn and In–Ga–Zn oxides read 0.45 to 0.75, and no oxide of Hf or Zr could be checked. Other temperatures are nearly unchecked, and the cold values can be much lower still, as Si₃N₄'s was at 100 K.", "at_300_k_w_per_m_k": 1.06, "along_x_y_and_z_at_300_k_w_per_m_k": [1.04, 1.04, 1.08], "by_temperature_w_per_m_k": {"100 K": 0.45, "150 K": 0.677, "200 K": 0.844, "250 K": 0.965, "300 K": 1.06, "400 K": 1.18, "500 K": 1.25, "600 K": 1.3}}, "dielectric_response": {"method": "Perturbation theory in r²SCAN+rVV10 by our DFT code, on a shifted 2×2×2 mesh, with the ions' part from the harmonic modes at Γ. One soft mode can dominate that part in a cell.", "known_error": "These weren't themselves checked against measurements. In 356 oxide cells both constants were a median 2% above those of a method in VASP, whose static constant erred by about 25% against measured oxides. That one was 1.6 to 1.8 times too high for five of nine films with much La or Zr, and only 0.4 to 0.6 of the four highest measured constants, those of Nb₂O₅, SrTa₂O₆, LaLuO₃ and a bismuth borate.", "electronic_dielectric_constant": 2.59, "static_dielectric_constant": 6.19, "mean_born_charges_e": {"Al": 2.79, "N": -2.0, "O": -1.73, "Si": 3.14}}, "run_times": ["r²SCAN+rVV10 relaxation, perturbation theory with a field and Allen–Feldman sums in our DFT code (100 atoms): 336 s on 16 vCPUs (AMD EPYC)."]}